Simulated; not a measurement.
{"material": "amorphous Hf₀.₇Al₀.₃O₁.₈₅ on GaN", "family": "amorphous insulators on GaN and silicon carbide", "design": {"channel": "GaN", "host": "Hf", "guest": "Al", "share": 0.3, "nitrogen": 0}, "what": "one periodic stack of amorphous Hf₀.₇Al₀.₃O₁.₈₅ and GaN(0001), with two interfaces", "formula": "Al12Ga120Hf28H18N120O83", "method": "Quenched from the melt with the learned potential PET-MAD, and partly relaxed in r²SCAN with the channel's inner planes held. The barriers use this stack's line-up, HSE06 edges for the channel, and dielectric-dependent PBE0 edges for the vibrating glass. The channel is two mirrored halves, whose backs are capped with hydrogen and face each other across a gap.", "check_against_measurements": {"summary": "Barriers for holes were compared with 18 photoemission values from three groups, mostly of simple oxides on GaN. A change of insulator within one group's values was 0.63 eV off, against 1.03 eV for predicting no change, but among the metal oxides alone it was hardly better than predicting no change. Barriers for electrons failed the same check (1.6 eV off, no better than no change), and oxynitrides, the interface's own dipole and the other properties are unchecked.", "properties": {"barrier for holes": {"bar": "missed, with an error in a change of 0.63 eV, where 0.5 was allowed and predicting no change gives 1.03", "least_change_taken_as_resolved": "0.65 eV"}}, "failed": {"barrier for electrons": "an error in a change of 1.63 eV, against a bar of 0.50 and 1.60 for predicting no change"}}, "caveats": ["The hybrid's gaps of these glasses can miss those of real films by about 2 eV either way. Silica's is 9.9 eV against a measured 8.9 (Afanas'ev and Stesmans, 2000), and MgO's barriers on GaN are 2.3 eV for holes and 0.1 for electrons, against a measured 1.2 and 2.8 (Supardan and colleagues, 2019)."], "caution": "Some of these results are doubtful; see the notes after them.", "against_photoemission": "This very pair wasn't compared. In the check's HfO₂ on GaN, the barrier for holes is 0.31 eV above the median of 2 series of measurements (whose values span 1.3 eV). This design may miss by another amount.", "quench_ps": 13.8, "barriers_ev": {"electrons": 2.097, "holes": 1.127}, "r2scan_gap_at_one_k_point_ev": 2.419, "largest_force_left_ev_angstrom": 0.071, "structure_from_learned_potential": {"lattice_angstrom": [[9.567, 5.524, 0.0], [-9.567, 5.524, 0.0], [0.0, 0.0, 46.4]], "sites_fractional": [["Ga", 0.0053, 0.5052, 0.6055], ["Ga", 0.1702, 0.8397, 0.6045], ["Ga", 0.999, 0.9986, 0.6074], ["Ga", 0.166, 0.3337, 0.6047], ["Ga", 0.3316, 0.6686, 0.5985], ["Ga", 0.3382, 0.1714, 0.603], ["Ga", 0.5039, 0.5013, 0.6043], ["Ga", 0.6608, 0.8252, 0.6077], ["Ga", 0.5038, 0.0066, 0.6036], ["Ga", 0.6722, 0.3374, 0.602], ["Ga", 0.8333, 0.6687, 0.6071], ["Ga", 0.8392, 0.1731, 0.6041], ["N", 0.1686, 0.6731, 0.5898], ["N", 0.338, 0.006, 0.5899], ["N", 0.1678, 0.1676, 0.5913], ["N", 0.3342, 0.5012, 0.5917], ["N", 0.5008, 0.8361, 0.5914], ["N", 0.5027, 0.3359, 0.5894], ["N", 0.6666, 0.6679, 0.5904], ["N", 0.8292, 0.9972, 0.5936], ["N", 0.6715, 0.1686, 0.5897], ["N", 0.8397, 0.5059, 0.5911], ["N", 0.0009, 0.8352, 0.5919], ["N", 0.0045, 0.3369, 0.5897], ["Ga", 0.1652, 0.6673, 0.5479], ["Ga", 0.3338, 0.0007, 0.5483], ["Ga", 0.1661, 0.166, 0.5491], ["Ga", 0.3335, 0.4985, 0.5484], ["Ga", 0.5022, 0.8351, 0.5485], ["Ga", 0.5002, 0.3335, 0.548], ["Ga", 0.6674, 0.6672, 0.5491], ["Ga", 0.8328, 0.9992, 0.5501], ["Ga", 0.6677, 0.167, 0.5482], ["Ga", 0.8348, 0.502, 0.5491], ["Ga", 0.9994, 0.8335, 0.5497], ["Ga", 0.0005, 0.3339, 0.5485], ["N", 0.0, 0.5, 0.5349], ["N", 0.1667, 0.8333, 0.5349], ["N", 0.0, 0.0, 0.5349], ["N", 0.1667, 0.3333, 0.5349], ["N", 0.3333, 0.6667, 0.5349], ["N", 0.3333, 0.1667, 0.5349], ["N", 0.5, 0.5, 0.5349], ["N", 0.6667, 0.8333, 0.5349], ["N", 0.5, 0.0, 0.5349], ["N", 0.6667, 0.3333, 0.5349], ["N", 0.8333, 0.6667, 0.5349], ["N", 0.8333, 0.1667, 0.5349], ["Ga", 0.0, 0.5, 0.4927], ["Ga", 0.1667, 0.8333, 0.4927], ["Ga", 0.0, 0.0, 0.4927], ["Ga", 0.1667, 0.3333, 0.4927], ["Ga", 0.3333, 0.6667, 0.4927], ["Ga", 0.3333, 0.1667, 0.4927], ["Ga", 0.5, 0.5, 0.4927], ["Ga", 0.6667, 0.8333, 0.4927], ["Ga", 0.5, 0.0, 0.4927], ["Ga", 0.6667, 0.3333, 0.4927], ["Ga", 0.8333, 0.6667, 0.4927], ["Ga", 0.8333, 0.1667, 0.4927], ["N", 0.1667, 0.6667, 0.4789], ["N", 0.3333, 1.0, 0.4789], ["N", 0.1667, 0.1667, 0.4789], ["N", 0.3333, 0.5, 0.4789], ["N", 0.5, 0.8333, 0.4789], ["N", 0.5, 0.3333, 0.4789], ["N", 0.6667, 0.6667, 0.4789], ["N", 0.8333, 1.0, 0.4789], ["N", 0.6667, 0.1667, 0.4789], ["N", 0.8333, 0.5, 0.4789], ["N", 0.0, 0.8333, 0.4789], ["N", 1.0, 0.3333, 0.4789], ["Ga", 0.1667, 0.6667, 0.4368], ["Ga", 0.3333, 1.0, 0.4368], ["Ga", 0.1667, 0.1667, 0.4368], ["Ga", 0.3333, 0.5, 0.4368], ["Ga", 0.5, 0.8333, 0.4368], ["Ga", 0.5, 0.3333, 0.4368], ["Ga", 0.6667, 0.6667, 0.4368], ["Ga", 0.8333, 1.0, 0.4368], ["Ga", 0.6667, 0.1667, 0.4368], ["Ga", 0.8333, 0.5, 0.4368], ["Ga", 0.0, 0.8333, 0.4368], ["Ga", 1.0, 0.3333, 0.4368], ["N", 0.0, 0.5, 0.423], ["N", 0.1667, 0.8333, 0.423], ["N", 0.0, 0.0, 0.423], ["N", 0.1667, 0.3333, 0.423], ["N", 0.3333, 0.6667, 0.423], ["N", 0.3333, 0.1667, 0.423], ["N", 0.5, 0.5, 0.423], ["N", 0.6667, 0.8333, 0.423], ["N", 0.5, 0.0, 0.423], ["N", 0.6667, 0.3333, 0.423], ["N", 0.8333, 0.6667, 0.423], ["N", 0.8333, 0.1667, 0.423], ["Ga", 0.0, 0.5, 0.3808], ["Ga", 0.1667, 0.8333, 0.3808], ["Ga", 0.0, 0.0, 0.3808], ["Ga", 0.1667, 0.3333, 0.3808], ["Ga", 0.3333, 0.6667, 0.3808], ["Ga", 0.3333, 0.1667, 0.3808], ["Ga", 0.5, 0.5, 0.3808], ["Ga", 0.6667, 0.8333, 0.3808], ["Ga", 0.5, 0.0, 0.3808], ["Ga", 0.6667, 0.3333, 0.3808], ["Ga", 0.8333, 0.6667, 0.3808], ["Ga", 0.8333, 0.1667, 0.3808], ["N", 0.1667, 0.6667, 0.367], ["N", 0.3333, 1.0, 0.367], ["N", 0.1667, 0.1667, 0.367], ["N", 0.3333, 0.5, 0.367], ["N", 0.5, 0.8333, 0.367], ["N", 0.5, 0.3333, 0.367], ["N", 0.6667, 0.6667, 0.367], ["N", 0.8333, 1.0, 0.367], ["N", 0.6667, 0.1667, 0.367], ["N", 0.8333, 0.5, 0.367], ["N", 0.0, 0.8333, 0.367], ["N", 1.0, 0.3333, 0.367], ["H", 0.3333, 1.0, 0.345], ["H", 0.1667, 0.1667, 0.345], ["H", 0.3333, 0.5, 0.345], ["H", 0.5, 0.8333, 0.345], ["H", 0.6667, 0.6667, 0.345], ["H", 0.6667, 0.1667, 0.345], ["H", 0.8333, 0.5, 0.345], ["H", 0.0, 0.8333, 0.345], ["H", 1.0, 0.3333, 0.345], ["Ga", 0.9996, 0.501, 0.0031], ["Ga", 0.1678, 0.8296, 0.0004], ["Ga", 0.0051, 0.0055, 0.9981], ["Ga", 0.1671, 0.3339, 0.0014], ["Ga", 0.3398, 0.6704, 0.999], ["Ga", 0.3355, 0.1693, 0.9993], ["Ga", 0.502, 0.4981, 0.002], ["Ga", 0.6738, 0.8365, 0.0012], ["Ga", 0.5003, 0.0005, 0.0002], ["Ga", 0.6673, 0.3314, 0.0017], ["Ga", 0.8311, 0.6606, 0.9974], ["Ga", 0.8323, 0.1675, 0.9999], ["N", 0.1715, 0.6653, 0.0145], ["N", 0.3323, 0.9998, 0.0132], ["N", 0.1684, 0.1677, 0.0142], ["N", 0.3351, 0.5021, 0.0134], ["N", 0.5047, 0.836, 0.0138], ["N", 0.5007, 0.3315, 0.0149], ["N", 0.6707, 0.667, 0.0139], ["N", 0.8401, 0.0058, 0.0138], ["N", 0.6663, 0.1644, 0.0143], ["N", 0.8323, 0.4997, 0.0149], ["N", 0.9986, 0.8323, 0.0111], ["N", 0.9989, 0.3325, 0.0144], ["Ga", 0.1681, 0.6668, 0.0563], ["Ga", 0.3334, 0.0004, 0.0556], ["Ga", 0.1667, 0.1662, 0.0559], ["Ga", 0.3336, 0.5008, 0.0559], ["Ga", 0.5006, 0.8337, 0.0558], ["Ga", 0.4996, 0.3325, 0.0564], ["Ga", 0.6681, 0.6669, 0.0558], ["Ga", 0.835, 0.0014, 0.0558], ["Ga", 0.6668, 0.1661, 0.0562], ["Ga", 0.8327, 0.5005, 0.0564], ["Ga", 0.9991, 0.8331, 0.0547], ["Ga", 0.9995, 0.3326, 0.0563], ["N", 0.0, 0.5, 0.0698], ["N", 0.1667, 0.8333, 0.0698], ["N", 0.0, 0.0, 0.0698], ["N", 0.1667, 0.3333, 0.0698], ["N", 0.3333, 0.6667, 0.0698], ["N", 0.3333, 0.1667, 0.0698], ["N", 0.5, 0.5, 0.0698], ["N", 0.6667, 0.8333, 0.0698], ["N", 0.5, 0.0, 0.0698], ["N", 0.6667, 0.3333, 0.0698], ["N", 0.8333, 0.6667, 0.0698], ["N", 0.8333, 0.1667, 0.0698], ["Ga", 0.0, 0.5, 0.1119], ["Ga", 0.1667, 0.8333, 0.1119], ["Ga", 0.0, 0.0, 0.1119], ["Ga", 0.1667, 0.3333, 0.1119], ["Ga", 0.3333, 0.6667, 0.1119], ["Ga", 0.3333, 0.1667, 0.1119], ["Ga", 0.5, 0.5, 0.1119], ["Ga", 0.6667, 0.8333, 0.1119], ["Ga", 0.5, 0.0, 0.1119], ["Ga", 0.6667, 0.3333, 0.1119], ["Ga", 0.8333, 0.6667, 0.1119], ["Ga", 0.8333, 0.1667, 0.1119], ["N", 0.1667, 0.6667, 0.1257], ["N", 0.3333, 1.0, 0.1257], ["N", 0.1667, 0.1667, 0.1257], ["N", 0.3333, 0.5, 0.1257], ["N", 0.5, 0.8333, 0.1257], ["N", 0.5, 0.3333, 0.1257], ["N", 0.6667, 0.6667, 0.1257], ["N", 0.8333, 1.0, 0.1257], ["N", 0.6667, 0.1667, 0.1257], ["N", 0.8333, 0.5, 0.1257], ["N", 0.0, 0.8333, 0.1257], ["N", 1.0, 0.3333, 0.1257], ["Ga", 0.1667, 0.6667, 0.1679], ["Ga", 0.3333, 1.0, 0.1679], ["Ga", 0.1667, 0.1667, 0.1679], ["Ga", 0.3333, 0.5, 0.1679], ["Ga", 0.5, 0.8333, 0.1679], ["Ga", 0.5, 0.3333, 0.1679], ["Ga", 0.6667, 0.6667, 0.1679], ["Ga", 0.8333, 1.0, 0.1679], ["Ga", 0.6667, 0.1667, 0.1679], ["Ga", 0.8333, 0.5, 0.1679], ["Ga", 0.0, 0.8333, 0.1679], ["Ga", 1.0, 0.3333, 0.1679], ["N", 0.0, 0.5, 0.1817], ["N", 0.1667, 0.8333, 0.1817], ["N", 0.0, 0.0, 0.1817], ["N", 0.1667, 0.3333, 0.1817], ["N", 0.3333, 0.6667, 0.1817], ["N", 0.3333, 0.1667, 0.1817], ["N", 0.5, 0.5, 0.1817], ["N", 0.6667, 0.8333, 0.1817], ["N", 0.5, 0.0, 0.1817], ["N", 0.6667, 0.3333, 0.1817], ["N", 0.8333, 0.6667, 0.1817], ["N", 0.8333, 0.1667, 0.1817], ["Ga", 0.0, 0.5, 0.2239], ["Ga", 0.1667, 0.8333, 0.2239], ["Ga", 0.0, 0.0, 0.2239], ["Ga", 0.1667, 0.3333, 0.2239], ["Ga", 0.3333, 0.6667, 0.2239], ["Ga", 0.3333, 0.1667, 0.2239], ["Ga", 0.5, 0.5, 0.2239], ["Ga", 0.6667, 0.8333, 0.2239], ["Ga", 0.5, 0.0, 0.2239], ["Ga", 0.6667, 0.3333, 0.2239], ["Ga", 0.8333, 0.6667, 0.2239], ["Ga", 0.8333, 0.1667, 0.2239], ["N", 0.1667, 0.6667, 0.2377], ["N", 0.3333, 1.0, 0.2377], ["N", 0.1667, 0.1667, 0.2377], ["N", 0.3333, 0.5, 0.2377], ["N", 0.5, 0.8333, 0.2377], ["N", 0.5, 0.3333, 0.2377], ["N", 0.6667, 0.6667, 0.2377], ["N", 0.8333, 1.0, 0.2377], ["N", 0.6667, 0.1667, 0.2377], ["N", 0.8333, 0.5, 0.2377], ["N", 0.0, 0.8333, 0.2377], ["N", 1.0, 0.3333, 0.2377], ["H", 0.3333, 1.0, 0.2597], ["H", 0.1667, 0.1667, 0.2597], ["H", 0.3333, 0.5, 0.2597], ["H", 0.5, 0.8333, 0.2597], ["H", 0.6667, 0.6667, 0.2597], ["H", 0.6667, 0.1667, 0.2597], ["H", 0.8333, 0.5, 0.2597], ["H", 0.0, 0.8333, 0.2597], ["H", 1.0, 0.3333, 0.2597], ["O", 0.8594, 0.2309, 0.6428], ["O", 0.6536, 0.5006, 0.8618], ["O", 0.7049, 0.0298, 0.6843], ["Hf", 0.3277, 0.7391, 0.732], ["O", 0.2571, 0.6418, 0.8452], ["O", 0.3179, 0.4527, 0.9146], ["Hf", 0.1579, 0.9727, 0.7315], ["Hf", 0.8397, 0.9685, 0.9325], ["O", 0.2082, 0.261, 0.704], ["Hf", 0.6906, 0.1887, 0.668], ["Hf", 0.9608, 0.7226, 0.8258], ["O", 0.0197, 0.0381, 0.9575], ["Al", 0.0984, 0.9148, 0.8917], ["Al", 0.1828, 0.2875, 0.8318], ["O", 0.5215, 0.5014, 0.9626], ["O", 0.8137, 0.3903, 0.7502], ["O", 0.1622, 0.8133, 0.91], ["Hf", 0.4833, 0.6177, 0.9326], ["Hf", 0.6465, 0.0705, 0.8229], ["Hf", 0.6068, 0.5758, 0.7754], ["O", 0.5102, 0.4804, 0.6433], ["O", 0.7116, 0.7873, 0.7585], ["O", 0.5451, 0.3341, 0.7575], ["Al", 0.3856, 0.2878, 0.7797], ["O", 0.0532, 0.3894, 0.8648], ["Hf", 0.0465, 0.489, 0.8268], ["O", 0.7349, 0.0521, 0.9084], ["O", 0.1964, 0.0884, 0.9022], ["O", 0.8089, 0.6763, 0.6448], ["O", 0.8248, 0.6147, 0.9576], ["O", 0.6564, 0.3221, 0.6411], ["Hf", 0.2465, 0.5356, 0.8823], ["O", 0.3525, 0.1937, 0.6446], ["Al", 0.6499, 0.4613, 0.9426], ["O", 0.5964, 0.1964, 0.8051], ["O", 0.3823, 0.8365, 0.6887], ["O", 0.2579, 0.205, 0.8121], ["O", 0.2599, 0.1079, 0.7648], ["O", 0.7882, 0.0264, 0.801], ["O", 0.5484, 0.6562, 0.8068], ["O", 0.6825, 0.7403, 0.6955], ["O", 0.0708, 0.8562, 0.8563], ["O", 0.756, 0.9959, 0.8569], ["O", 0.987, 0.494, 0.9631], ["O", 0.9124, 0.5406, 0.8477], ["Hf", 0.3416, 0.8442, 0.9339], ["Hf", 0.7308, 0.3809, 0.7889], ["Al", 0.2289, 0.4673, 0.7732], ["O", 0.8477, 0.3166, 0.9083], ["O", 0.8637, 0.5933, 0.9013], ["O", 0.7122, 0.8511, 0.9628], ["Hf", 0.5682, 0.8841, 0.883], ["O", 0.7789, 0.3146, 0.7013], ["Al", 0.7842, 0.7552, 0.7265], ["O", 0.2945, 0.5694, 0.7128], ["O", 0.1486, 0.3329, 0.9615], ["O", 0.7423, 0.2284, 0.8575], ["O", 0.0068, 0.1916, 0.9131], ["O", 0.2185, 0.0287, 0.6916], ["O", 0.1577, 0.3983, 0.8075], ["O", 0.8241, 0.1808, 0.9589], ["Hf", 0.5729, 0.8398, 0.684], ["Hf", 0.1971, 0.201, 0.934], ["O", 0.1695, 0.7911, 0.9615], ["O", 0.0226, 0.1496, 0.8467], ["Hf", 0.5104, 0.5272, 0.8395], ["O", 0.6601, 0.8008, 0.9113], ["O", 0.5138, 0.1956, 0.687], ["O", 0.3703, 0.4348, 0.7665], ["O", 0.5985, 0.7637, 0.6455], ["Al", 0.0226, 0.3634, 0.6583], ["O", 0.52, 0.0246, 0.6436], ["Hf", 0.6799, 0.9528, 0.7613], ["O", 0.1008, 0.674, 0.8074], ["Hf", 0.0071, 0.6449, 0.9334], ["O", 0.7231, 0.5814, 0.737], ["O", 0.4938, 0.0068, 0.9598], ["O", 0.1526, 0.3218, 0.6454], ["Hf", 0.6612, 0.3871, 0.7209], ["O", 0.3121, 0.4156, 0.8548], ["O", 0.6177, 0.3167, 0.9111], ["Al", 0.5238, 0.3351, 0.6601], ["O", 0.0159, 0.0247, 0.6463], ["O", 0.1093, 0.5391, 0.9148], ["O", 0.8821, 0.356, 0.8048], ["O", 0.9187, 0.8709, 0.9049], ["O", 0.2142, 0.8705, 0.6421], ["Hf", 0.3315, 0.7949, 0.8115], ["O", 0.5505, 0.684, 0.8675], ["Hf", 0.8881, 0.9662, 0.8277], ["Hf", 0.3517, 0.9813, 0.6698], ["O", 0.9597, 0.8778, 0.7277], ["O", 0.4875, 0.9936, 0.9066], ["O", 0.5244, 0.9258, 0.7891], ["O", 0.8096, 0.7729, 0.8438], ["O", 0.2153, 0.8347, 0.7355], ["O", 0.0152, 0.3452, 0.696], ["O", 0.3229, 0.1859, 0.9605], ["Hf", 0.742, 0.6964, 0.8866], ["O", 0.6159, 0.5563, 0.9157], ["O", 0.0171, 0.9226, 0.8031], ["O", 0.6559, 0.321, 0.9621], ["O", 0.0562, 0.5168, 0.6425], ["O", 0.5352, 0.8453, 0.7299], ["O", 0.3879, 0.7259, 0.9042], ["Hf", 0.7593, 0.4082, 0.8781], ["O", 0.8008, 0.1294, 0.743], ["O", 0.2869, 0.9417, 0.8093], ["O", 0.297, 0.656, 0.7737], ["O", 0.5234, 0.4065, 0.8059], ["O", 0.3791, 0.6989, 0.959], ["O", 0.0882, 0.3802, 0.748], ["Al", 0.6568, 0.6264, 0.6637], ["Hf", 0.8895, 0.1909, 0.8773], ["Hf", 0.0041, 0.3526, 0.9387], ["O", 0.6188, 0.4696, 0.6866], ["Al", 0.1724, 0.3906, 0.7144], ["O", 0.4879, 0.9125, 0.8449], ["Hf", 0.177, 0.1662, 0.6664], ["Al", 0.2025, 0.0315, 0.8006], ["O", 0.7847, 0.5893, 0.7961], ["Hf", 0.6451, 0.1666, 0.9316], ["Al", 0.8983, 0.3046, 0.7302]]}, "structure_after_r2scan": {"lattice_angstrom": [[9.567, 5.524, 0.0], [-9.567, 5.524, 0.0], [0.0, 0.0, 46.4]], "sites_fractional": [["Ga", 0.0037, 0.5023, 0.6057], ["Ga", 0.1674, 0.8368, 0.6043], ["Ga", 0.9959, 0.9959, 0.607], ["Ga", 0.1636, 0.3307, 0.6051], ["Ga", 0.3298, 0.6663, 0.5992], ["Ga", 0.3351, 0.1693, 0.6031], ["Ga", 0.5019, 0.4991, 0.6044], ["Ga", 0.6581, 0.8224, 0.6075], ["Ga", 0.5007, 0.0036, 0.6036], ["Ga", 0.6694, 0.3349, 0.6022], ["Ga", 0.8311, 0.6663, 0.6072], ["Ga", 0.8362, 0.1706, 0.6038], ["N", 0.1666, 0.6702, 0.5899], ["N", 0.3355, 0.004, 0.59], ["N", 0.165, 0.1651, 0.5913], ["N", 0.3319, 0.4988, 0.5919], ["N", 0.4986, 0.8339, 0.5913], ["N", 0.5003, 0.3336, 0.5895], ["N", 0.6646, 0.6656, 0.5904], ["N", 0.8267, 0.9951, 0.5934], ["N", 0.6686, 0.1662, 0.5898], ["N", 0.8377, 0.5031, 0.5914], ["N", 0.9984, 0.8327, 0.5917], ["N", 0.0025, 0.3341, 0.5898], ["Ga", 0.1651, 0.667, 0.5481], ["Ga", 0.3336, 0.0007, 0.5484], ["Ga", 0.1658, 0.1659, 0.5492], ["Ga", 0.3331, 0.4983, 0.5486], ["Ga", 0.5018, 0.8347, 0.5486], ["Ga", 0.4999, 0.3333, 0.5481], ["Ga", 0.6672, 0.6669, 0.5491], ["Ga", 0.8323, 0.9988, 0.5501], ["Ga", 0.6673, 0.1668, 0.5483], ["Ga", 0.8347, 0.5017, 0.5493], ["Ga", 0.999, 0.8331, 0.5497], ["Ga", 0.0004, 0.3337, 0.5486], ["N", 0.0, 0.5, 0.5349], ["N", 0.1667, 0.8333, 0.5349], ["N", 0.0, 0.0, 0.5349], ["N", 0.1667, 0.3333, 0.5349], ["N", 0.3333, 0.6667, 0.5349], ["N", 0.3333, 0.1667, 0.5349], ["N", 0.5, 0.5, 0.5349], ["N", 0.6667, 0.8333, 0.5349], ["N", 0.5, 0.0, 0.5349], ["N", 0.6667, 0.3333, 0.5349], ["N", 0.8333, 0.6667, 0.5349], ["N", 0.8333, 0.1667, 0.5349], ["Ga", 0.0, 0.5, 0.4927], ["Ga", 0.1667, 0.8333, 0.4927], ["Ga", 0.0, 0.0, 0.4927], ["Ga", 0.1667, 0.3333, 0.4927], ["Ga", 0.3333, 0.6667, 0.4927], ["Ga", 0.3333, 0.1667, 0.4927], ["Ga", 0.5, 0.5, 0.4927], ["Ga", 0.6667, 0.8333, 0.4927], ["Ga", 0.5, 0.0, 0.4927], ["Ga", 0.6667, 0.3333, 0.4927], ["Ga", 0.8333, 0.6667, 0.4927], ["Ga", 0.8333, 0.1667, 0.4927], ["N", 0.1667, 0.6667, 0.4789], ["N", 0.3333, 1.0, 0.4789], ["N", 0.1667, 0.1667, 0.4789], ["N", 0.3333, 0.5, 0.4789], ["N", 0.5, 0.8333, 0.4789], ["N", 0.5, 0.3333, 0.4789], ["N", 0.6667, 0.6667, 0.4789], ["N", 0.8333, 1.0, 0.4789], ["N", 0.6667, 0.1667, 0.4789], ["N", 0.8333, 0.5, 0.4789], ["N", 0.0, 0.8333, 0.4789], ["N", 1.0, 0.3333, 0.4789], ["Ga", 0.1667, 0.6667, 0.4368], ["Ga", 0.3333, 1.0, 0.4368], ["Ga", 0.1667, 0.1667, 0.4368], ["Ga", 0.3333, 0.5, 0.4368], ["Ga", 0.5, 0.8333, 0.4368], ["Ga", 0.5, 0.3333, 0.4368], ["Ga", 0.6667, 0.6667, 0.4368], ["Ga", 0.8333, 1.0, 0.4368], ["Ga", 0.6667, 0.1667, 0.4368], ["Ga", 0.8333, 0.5, 0.4368], ["Ga", 0.0, 0.8333, 0.4368], ["Ga", 1.0, 0.3333, 0.4368], ["N", 0.0, 0.5, 0.423], ["N", 0.1667, 0.8333, 0.423], ["N", 0.0, 0.0, 0.423], ["N", 0.1667, 0.3333, 0.423], ["N", 0.3333, 0.6667, 0.423], ["N", 0.3333, 0.1667, 0.423], ["N", 0.5, 0.5, 0.423], ["N", 0.6667, 0.8333, 0.423], ["N", 0.5, 0.0, 0.423], ["N", 0.6667, 0.3333, 0.423], ["N", 0.8333, 0.6667, 0.423], ["N", 0.8333, 0.1667, 0.423], ["Ga", 0.0, 0.5, 0.3808], ["Ga", 0.1667, 0.8333, 0.3808], ["Ga", 0.0, 0.0, 0.3808], ["Ga", 0.1667, 0.3333, 0.3808], ["Ga", 0.3333, 0.6667, 0.3808], ["Ga", 0.3333, 0.1667, 0.3808], ["Ga", 0.5, 0.5, 0.3808], ["Ga", 0.6667, 0.8333, 0.3808], ["Ga", 0.5, 0.0, 0.3808], ["Ga", 0.6667, 0.3333, 0.3808], ["Ga", 0.8333, 0.6667, 0.3808], ["Ga", 0.8333, 0.1667, 0.3808], ["N", 0.1667, 0.6667, 0.367], ["N", 0.3333, 1.0, 0.367], ["N", 0.1667, 0.1667, 0.367], ["N", 0.3333, 0.5, 0.367], ["N", 0.5, 0.8333, 0.367], ["N", 0.5, 0.3333, 0.367], ["N", 0.6667, 0.6667, 0.367], ["N", 0.8333, 1.0, 0.367], ["N", 0.6667, 0.1667, 0.367], ["N", 0.8333, 0.5, 0.367], ["N", 0.0, 0.8333, 0.367], ["N", 1.0, 0.3333, 0.367], ["H", 0.3333, 1.0, 0.345], ["H", 0.1667, 0.1667, 0.345], ["H", 0.3333, 0.5, 0.345], ["H", 0.5, 0.8333, 0.345], ["H", 0.6667, 0.6667, 0.345], ["H", 0.6667, 0.1667, 0.345], ["H", 0.8333, 0.5, 0.345], ["H", 0.0, 0.8333, 0.345], ["H", 1.0, 0.3333, 0.345], ["Ga", 0.9982, 0.4992, 0.0027], ["Ga", 0.1667, 0.8282, 0.0001], ["Ga", 0.0037, 0.0048, 0.9981], ["Ga", 0.1645, 0.3315, 0.0012], ["Ga", 0.3384, 0.6675, 0.9992], ["Ga", 0.3333, 0.1692, 0.9989], ["Ga", 0.501, 0.4997, 0.0034], ["Ga", 0.6726, 0.8362, 0.0012], ["Ga", 0.4973, 0.9984, 0.9997], ["Ga", 0.6658, 0.3302, 0.9997], ["Ga", 0.8329, 0.664, 0.9991], ["Ga", 0.8303, 0.1653, 0.9997], ["N", 0.1702, 0.6636, 0.0144], ["N", 0.3307, 0.9993, 0.013], ["N", 0.1671, 0.1668, 0.0142], ["N", 0.3323, 0.4996, 0.0138], ["N", 0.5028, 0.8348, 0.0137], ["N", 0.5007, 0.3312, 0.0144], ["N", 0.6708, 0.6685, 0.0147], ["N", 0.8392, 0.0052, 0.014], ["N", 0.6639, 0.1641, 0.0135], ["N", 0.8305, 0.498, 0.0146], ["N", 0.0, 0.8336, 0.0118], ["N", 0.9969, 0.331, 0.0144], ["Ga", 0.1678, 0.6665, 0.0562], ["Ga", 0.333, 0.0004, 0.0554], ["Ga", 0.1665, 0.1661, 0.0558], ["Ga", 0.3326, 0.5002, 0.0561], ["Ga", 0.5004, 0.8337, 0.0557], ["Ga", 0.5, 0.3321, 0.0561], ["Ga", 0.6683, 0.6675, 0.0563], ["Ga", 0.835, 0.0014, 0.0558], ["Ga", 0.6664, 0.1664, 0.0557], ["Ga", 0.8322, 0.4997, 0.0562], ["Ga", 0.9997, 0.8337, 0.055], ["Ga", 0.9992, 0.3324, 0.0562], ["N", 0.0, 0.5, 0.0698], ["N", 0.1667, 0.8333, 0.0698], ["N", 0.0, 0.0, 0.0698], ["N", 0.1667, 0.3333, 0.0698], ["N", 0.3333, 0.6667, 0.0698], ["N", 0.3333, 0.1667, 0.0698], ["N", 0.5, 0.5, 0.0698], ["N", 0.6667, 0.8333, 0.0698], ["N", 0.5, 0.0, 0.0698], ["N", 0.6667, 0.3333, 0.0698], ["N", 0.8333, 0.6667, 0.0698], ["N", 0.8333, 0.1667, 0.0698], ["Ga", 0.0, 0.5, 0.1119], ["Ga", 0.1667, 0.8333, 0.1119], ["Ga", 0.0, 0.0, 0.1119], ["Ga", 0.1667, 0.3333, 0.1119], ["Ga", 0.3333, 0.6667, 0.1119], ["Ga", 0.3333, 0.1667, 0.1119], ["Ga", 0.5, 0.5, 0.1119], ["Ga", 0.6667, 0.8333, 0.1119], ["Ga", 0.5, 0.0, 0.1119], ["Ga", 0.6667, 0.3333, 0.1119], ["Ga", 0.8333, 0.6667, 0.1119], ["Ga", 0.8333, 0.1667, 0.1119], ["N", 0.1667, 0.6667, 0.1257], ["N", 0.3333, 1.0, 0.1257], ["N", 0.1667, 0.1667, 0.1257], ["N", 0.3333, 0.5, 0.1257], ["N", 0.5, 0.8333, 0.1257], ["N", 0.5, 0.3333, 0.1257], ["N", 0.6667, 0.6667, 0.1257], ["N", 0.8333, 1.0, 0.1257], ["N", 0.6667, 0.1667, 0.1257], ["N", 0.8333, 0.5, 0.1257], ["N", 0.0, 0.8333, 0.1257], ["N", 1.0, 0.3333, 0.1257], ["Ga", 0.1667, 0.6667, 0.1679], ["Ga", 0.3333, 1.0, 0.1679], ["Ga", 0.1667, 0.1667, 0.1679], ["Ga", 0.3333, 0.5, 0.1679], ["Ga", 0.5, 0.8333, 0.1679], ["Ga", 0.5, 0.3333, 0.1679], ["Ga", 0.6667, 0.6667, 0.1679], ["Ga", 0.8333, 1.0, 0.1679], ["Ga", 0.6667, 0.1667, 0.1679], ["Ga", 0.8333, 0.5, 0.1679], ["Ga", 0.0, 0.8333, 0.1679], ["Ga", 1.0, 0.3333, 0.1679], ["N", 0.0, 0.5, 0.1817], ["N", 0.1667, 0.8333, 0.1817], ["N", 0.0, 0.0, 0.1817], ["N", 0.1667, 0.3333, 0.1817], ["N", 0.3333, 0.6667, 0.1817], ["N", 0.3333, 0.1667, 0.1817], ["N", 0.5, 0.5, 0.1817], ["N", 0.6667, 0.8333, 0.1817], ["N", 0.5, 0.0, 0.1817], ["N", 0.6667, 0.3333, 0.1817], ["N", 0.8333, 0.6667, 0.1817], ["N", 0.8333, 0.1667, 0.1817], ["Ga", 0.0, 0.5, 0.2239], ["Ga", 0.1667, 0.8333, 0.2239], ["Ga", 0.0, 0.0, 0.2239], ["Ga", 0.1667, 0.3333, 0.2239], ["Ga", 0.3333, 0.6667, 0.2239], ["Ga", 0.3333, 0.1667, 0.2239], ["Ga", 0.5, 0.5, 0.2239], ["Ga", 0.6667, 0.8333, 0.2239], ["Ga", 0.5, 0.0, 0.2239], ["Ga", 0.6667, 0.3333, 0.2239], ["Ga", 0.8333, 0.6667, 0.2239], ["Ga", 0.8333, 0.1667, 0.2239], ["N", 0.1667, 0.6667, 0.2377], ["N", 0.3333, 1.0, 0.2377], ["N", 0.1667, 0.1667, 0.2377], ["N", 0.3333, 0.5, 0.2377], ["N", 0.5, 0.8333, 0.2377], ["N", 0.5, 0.3333, 0.2377], ["N", 0.6667, 0.6667, 0.2377], ["N", 0.8333, 1.0, 0.2377], ["N", 0.6667, 0.1667, 0.2377], ["N", 0.8333, 0.5, 0.2377], ["N", 0.0, 0.8333, 0.2377], ["N", 1.0, 0.3333, 0.2377], ["H", 0.3333, 1.0, 0.2597], ["H", 0.1667, 0.1667, 0.2597], ["H", 0.3333, 0.5, 0.2597], ["H", 0.5, 0.8333, 0.2597], ["H", 0.6667, 0.6667, 0.2597], ["H", 0.6667, 0.1667, 0.2597], ["H", 0.8333, 0.5, 0.2597], ["H", 0.0, 0.8333, 0.2597], ["H", 1.0, 0.3333, 0.2597], ["O", 0.8527, 0.2237, 0.6427], ["O", 0.6448, 0.4818, 0.862], ["O", 0.6959, 0.0192, 0.6842], ["Hf", 0.3178, 0.7231, 0.7317], ["O", 0.2471, 0.6234, 0.8452], ["O", 0.3048, 0.4273, 0.9144], ["Hf", 0.1467, 0.9569, 0.731], ["Hf", 0.8388, 0.9556, 0.9323], ["O", 0.1929, 0.2425, 0.7047], ["Hf", 0.683, 0.1786, 0.6678], ["Hf", 0.9512, 0.7042, 0.8262], ["O", 0.0159, 0.0313, 0.9578], ["Al", 0.0932, 0.9023, 0.8917], ["Al", 0.1713, 0.2692, 0.8312], ["O", 0.5252, 0.5136, 0.9644], ["O", 0.7986, 0.3732, 0.7502], ["O", 0.1562, 0.7995, 0.9097], ["Hf", 0.4714, 0.6004, 0.9308], ["Hf", 0.6354, 0.0515, 0.823], ["Hf", 0.5962, 0.5632, 0.7762], ["O", 0.5064, 0.4743, 0.6433], ["O", 0.7019, 0.7731, 0.7588], ["O", 0.5274, 0.3077, 0.7568], ["Al", 0.3737, 0.2702, 0.7793], ["O", 0.044, 0.3709, 0.8649], ["Hf", 0.0328, 0.4702, 0.8269], ["O", 0.7283, 0.0345, 0.9084], ["O", 0.1875, 0.0752, 0.9025], ["O", 0.8041, 0.6678, 0.6449], ["O", 0.828, 0.6253, 0.9591], ["O", 0.6473, 0.3118, 0.6409], ["Hf", 0.2365, 0.5168, 0.8813], ["O", 0.3445, 0.1884, 0.6446], ["Al", 0.6583, 0.4832, 0.9471], ["O", 0.5861, 0.1776, 0.8055], ["O", 0.3748, 0.8208, 0.6881], ["O", 0.2483, 0.188, 0.8118], ["O", 0.2462, 0.0895, 0.7646], ["O", 0.7759, 0.0068, 0.8011], ["O", 0.5413, 0.6416, 0.8084], ["O", 0.674, 0.7272, 0.6957], ["O", 0.0619, 0.839, 0.8567], ["O", 0.7463, 0.9739, 0.8573], ["O", 0.9791, 0.4851, 0.9629], ["O", 0.9039, 0.5249, 0.8486], ["Hf", 0.3346, 0.8268, 0.934], ["Hf", 0.7148, 0.3632, 0.789], ["Al", 0.2168, 0.4509, 0.7732], ["O", 0.8393, 0.3005, 0.9078], ["O", 0.8443, 0.5652, 0.9036], ["O", 0.7123, 0.8526, 0.9632], ["Hf", 0.5607, 0.8627, 0.8829], ["O", 0.7696, 0.3025, 0.7011], ["Al", 0.7718, 0.737, 0.727], ["O", 0.2809, 0.5519, 0.713], ["O", 0.1407, 0.3253, 0.9616], ["O", 0.7417, 0.2108, 0.8559], ["O", 0.9994, 0.1783, 0.9135], ["O", 0.2092, 0.0147, 0.6912], ["O", 0.1444, 0.3798, 0.8074], ["O", 0.8181, 0.1759, 0.9592], ["Hf", 0.5665, 0.8288, 0.6838], ["Hf", 0.197, 0.2003, 0.9326], ["O", 0.1651, 0.7821, 0.9617], ["O", 0.0116, 0.131, 0.8462], ["Hf", 0.5009, 0.5062, 0.8401], ["O", 0.6553, 0.7807, 0.9117], ["O", 0.5048, 0.1848, 0.6869], ["O", 0.3588, 0.4191, 0.767], ["O", 0.5937, 0.7578, 0.645], ["Al", 0.0166, 0.3543, 0.6585], ["O", 0.5112, 0.0161, 0.6435], ["Hf", 0.6689, 0.9379, 0.7613], ["O", 0.0907, 0.6559, 0.8078], ["Hf", 0.0027, 0.6349, 0.933], ["O", 0.7057, 0.5628, 0.7377], ["O", 0.4834, 0.9961, 0.9595], ["O", 0.1457, 0.3114, 0.6456], ["Hf", 0.6463, 0.3683, 0.721], ["O", 0.3004, 0.3955, 0.8543], ["O", 0.5877, 0.2547, 0.9034], ["Al", 0.5161, 0.3263, 0.6601], ["O", 0.0079, 0.0144, 0.646], ["O", 0.101, 0.5269, 0.9146], ["O", 0.8707, 0.3452, 0.804], ["O", 0.9138, 0.8503, 0.9056], ["O", 0.2077, 0.8615, 0.642], ["Hf", 0.3211, 0.7779, 0.8114], ["O", 0.5345, 0.6562, 0.8694], ["Hf", 0.8754, 0.9462, 0.8279], ["Hf", 0.3431, 0.9665, 0.6702], ["O", 0.9481, 0.8566, 0.7278], ["O", 0.4794, 0.9661, 0.9064], ["O", 0.5126, 0.9083, 0.7888], ["O", 0.7996, 0.7539, 0.8451], ["O", 0.2079, 0.8223, 0.7347], ["O", 0.004, 0.3309, 0.696], ["O", 0.3209, 0.1899, 0.9604], ["Hf", 0.7353, 0.6745, 0.8872], ["O", 0.6005, 0.5283, 0.916], ["O", 0.0058, 0.9043, 0.8037], ["O", 0.6536, 0.327, 0.9591], ["O", 0.0545, 0.5091, 0.6426], ["O", 0.5254, 0.8295, 0.7298], ["O", 0.3784, 0.7029, 0.9045], ["Hf", 0.7447, 0.382, 0.8781], ["O", 0.7892, 0.1144, 0.7429], ["O", 0.2766, 0.9247, 0.8091], ["O", 0.2858, 0.6394, 0.7735], ["O", 0.5146, 0.389, 0.8055], ["O", 0.3744, 0.6861, 0.9591], ["O", 0.0745, 0.3638, 0.7483], ["Al", 0.6525, 0.6164, 0.6639], ["Hf", 0.8819, 0.1723, 0.877], ["Hf", 0.9939, 0.3401, 0.9386], ["O", 0.6124, 0.4589, 0.6866], ["Al", 0.1587, 0.3734, 0.7147], ["O", 0.4787, 0.8913, 0.845], ["Hf", 0.1678, 0.153, 0.6667], ["Al", 0.191, 0.0136, 0.8005], ["O", 0.7736, 0.574, 0.7966], ["Hf", 0.6342, 0.1475, 0.9297], ["Al", 0.8855, 0.2902, 0.7304]]}, "definitions": "The barrier for holes is the channel's valence edge less the insulator's, and that for electrons is the insulator's conduction edge less the channel's. By our own rule, the glass's valence edge passes over one filled level for every 20 anions, which in oxides usually puts it 0.2 to 0.7 eV under the highest, and with nitrogen can put it further. Its conduction edge passes over up to as many empty levels that are spread over fewer than ten atoms.", "notes_on_the_results": {"known_limit": "Against 12 measured cases on GaN and SiC, ten of this method's conduction edges were within about 0.8 eV, as often high as low. MgO's was about 3 eV too low, and that of an oxide of Al and Ti 1.5 eV too high. So a change in the barrier for electrons between insulators was no better than predicting none. "}, "run_times": ["r²SCAN and HSE06 on the channel's crystal (4 atoms): 11 s on 16 vCPUs (Intel Xeon).", "melt, quench and vibrations of the glass with PET-MAD, 6 runs (114 atoms): 2,317 to 2,909 s each on 4 vCPUs (AMD EPYC).", "r²SCAN relaxation of the glass in the DFT code, 6 runs (114 atoms): 196 to 564 s each on 16 vCPUs (AMD EPYC, Intel Xeon).", "levels of the glass in the DFT code, once with HSE06 and twice with dielectric-dependent PBE0, 6 runs (114 atoms): 466 to 752 s each on 16 vCPUs (AMD EPYC).", "melt and quench of the insulator on the channel with PET-MAD, 10 runs (291 atoms): 1,087 to 5,585 s each on 16 vCPUs (AMD EPYC, Intel Xeon).", "r²SCAN relaxation of the stack in the DFT code, 10 runs (381 atoms): 429 to 1,017 s each on 16 vCPUs (AMD EPYC, Intel Xeon)."]}